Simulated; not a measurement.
{"formula": "NbWMo3", "space_group": "C2/m", "property": "optical response and colour of a metal", "method": {"name": "r²SCAN", "program": "dft", "known_error": "In our tests on 21 metals, its reflectance near 633 nm missed the measured one by 4 percentage points in the median, but by 19 to 28 in copper, TiN and AuAl₂, and in an earlier test by 38 in VN."}, "notes": ["The spectrum is that of independent particles, without local fields or spin–orbit coupling. The free electrons' damping isn't calculated, but taken as 0.1 eV. The transitions between bands are smeared by 0.1 eV, and their lifetimes, which would smooth peaks and dips, are left out.", "A reflectance is a flat surface's at normal incidence, and the colour is that of its mirror reflection in daylight. They and ε are means over polarisations. The film is free-standing and has that mean ε, and the sunlight is AM1.5G. The sphere is far smaller than the wavelength, and a value for a range is a mean over photon energy.", "The lowest plasmon is taken as the first energy at which ε₁ rises through zero with an ε₂ under 2, or under 5 if that zero is sharp. The strongest peak of energy loss can lie far higher. Over 8 eV ε₁ often grazes zero, so the plasmon can be many eV wide, and another zero could have counted. Its energy hasn't been tested against measurement."], "structure": {"cell": {"a": 16.221, "b": 3.179, "c": 6.364, "beta": 101.03}, "sites": [["Nb", "4i", 0.1983, 0, 0.3466], ["W", "4i", 0.4016, 0, 0.955], ["Mo", "4i", 0.0008, 0, 0.7498], ["Mo", "4i", 0.1992, 0, 0.8513], ["Mo", "4i", 0.4013, 0, 0.449]], "relaxed_in": "r²SCAN", "starting_structure": "a calculated one from the Alexandria database"}, "values": {"unscreened_plasma_energy_of_free_electrons_eV": 7.07, "least_unscreened_plasma_energy_over_polarisations_eV": 6.68, "polarisation_of_plasmon_and_onset": "none, as they are those of the mean ε", "lowest_plasmon_eV": 10.91, "interband_onset_eV": null, "reflectance_percent": {"450 nm": 60, "550 nm": 58, "633 nm": 60, "650 nm": 61}, "permittivity_at_633_nm": {"ε1": -1.9, "ε2": 28}, "interband_ε2": {"0.5 eV": 41, "0.75 eV": 26, "1 eV": 31, "1.25 eV": 33, "1.5 eV": 32, "2 eV": 27, "3 eV": 21, "5 eV": 22}, "plasmonic_quality_−ε1/ε2_at_633_nm": 0.07, "colour_CIELAB": {"L*": 81, "a*": 1, "b*": -1, "C*": 2}, "sunlight_absorbed_by_an_opaque_piece_percent": 34, "daylight_through_a_10_nm_film_percent": 15, "width_of_hyperbolic_range_eV": 0.0, "absorption_of_a_small_sphere_in_water_um2_per_um3": {"400 to 700 nm": 10, "700 to 1350 nm": 4.0}, "mean_interband_ε2_from_800_to_2500_nm": 31}, "ground_state": {"method": "r²SCAN", "program": "dft", "energy_above_hull_meV_per_atom": 35, "magnetic_order": "none"}, "notes_on_the_results": {"notes": ["The free electrons' plasma energy is 7.07 eV (7.3 along b, 7.2 at 13° from c and 6.7 at 24° from a). The mean ε₁ first rises through zero at 2.10 eV, but with an ε₂ of 27 that is too damped to count as a plasmon. The lowest zero that is sharp, or has little loss, is the plasmon at 10.91 eV.", "Up to 8 eV, the mean ε₂ of the transitions between bands has a local peak of 25 at 4.6 eV. It is already over 1 at 0.3 eV, the lowest energy that is looked at, so no onset is given. A clear window, in which it stays under 1 just above the plasmon, is looked for only where the plasmon lies under 5 eV.", "The absorption of a small sphere of it in water has no strong, clear peak between 0.5 and 5 eV, but rises to 22 μm² per μm³ by 5 eV. The sphere's plasmon needs ε₁ near −3.5 and a small ε₂.", "From 2.05 eV to 2.55 eV, ε₁ is negative for one polarisation and positive for another, and that is the widest of several such stretches. But to count as hyperbolic it has to be larger in size than ε₂ in both, and no such range is 0.05 eV wide. Within that stretch it comes nearest at 2.50 eV, where ε is −1.3 + 28i at 30° from a and 1.3 + 30i along b."]}, "run_times": {"this_property": ["r²SCAN single point with independent-particle optics (10 atoms, 392 k-points, 196-point k-mesh for the optics, 170 bands, k·p interpolation between the k-points): 79 s on 16 vCPUs (AMD EPYC)."]}}